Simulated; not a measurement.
{"material": "amorphous Si₆₁Al₃₉ oxynitride with 31% N", "family": "silicate glasses and oxynitrides", "design": {"base": "Si", "second": "Al", "second_percent": 39, "third": null, "third_percent": 0, "fourth": null, "fourth_percent": 0, "nitrogen": 31}, "nominal_atomic_percent": {"Al": 15.22, "N": 18.9, "O": 42.08, "Si": 23.8}, "method": "One cell of this glass, which learned potentials quenched from the melt and DFT then relaxed. One cell's values scatter about the glass's. Springs kept the hot anions from pairing. So fast a quench leaves more disorder than a real glass has, and the composition may really crystallise or unmix. VASP then calculated the cells in r²SCAN+rVV10 at one k-point, without spin. A cell counts as relaxed if no force is over 0.15 eV/Å. A learned potential proposes how the ions follow a strain or a field, and directions in which it slides are pinned. That can leave one cell's modulus a fifth too high. The moduli are Voigt's averages, an upper bound. Neighbours are counted within 1.32 times the cation's usual distance to its three nearest anions, and their means are over the cations. The mean bond length averages each kind of bond's median. The formation energy is from the elements' crystals and molecules, whose runs had their own cutoff and k-meshes, with no correction. The electrons' responses are plain r²SCAN's. The spectrum is of independent electrons on a finer mesh, with the empty bands raised by HSE06's shift. Tauc's line is fitted where α is 30,000 to 200,000 per cm, and no gap is given where it ends well below the cells' lowest transitions. The index is at 633 nm, from ε∞ in a finite field, with that spectrum's dispersion.", "check_against_measurements": {"summary": "Against measurements on dense films and bulk glasses of oxides and oxynitrides, this method's mean error, and its root-mean-square error in a change, were: density 1% low and 5% (45 cases); Young's modulus 18% low and 21% (29 cases); index 1% high and 3% (34 cases); dielectric constant κ 3% low and 37% (76 cases); Tauc gap 13% low and 23% (31 cases, and 1 with no value). Over amorphous materials of all sorts, they were 1% high and 2% for 50 bond lengths, and 1% high and 13% for 53 coordination numbers. No formation energy or thermal conductivity was compared.", "properties": {"density": {"bar": "met", "least_change_taken_as_resolved": "12%"}, "Young's modulus": {"bar": "missed, with an error in a change of 21% (23% among films), against a bar of 11% and 64% for predicting no change", "least_change_taken_as_resolved": "26%"}, "refractive index": {"bar": "missed, with an error in a change of 4.1% among films, against a bar of 3.5% and 19% for predicting no change", "least_change_taken_as_resolved": "7%"}, "dielectric constant κ": {"bar": "missed, with an error in a change of 37% (45% among films), against a bar of 15% and 90% for predicting no change", "least_change_taken_as_resolved": "57%"}, "Tauc gap": {"bar": "missed, with an error in a change of 23%, against a bar of 9% and 39% for predicting no change", "least_change_taken_as_resolved": "26%"}, "mean bond length": {"bar": "missed, with an error in a change of 2.7% among films, against a bar of 2% and 22% for predicting no change", "least_change_taken_as_resolved": "4%"}, "mean coordination number": {"bar": "missed, with an error in a change of 13% (15% among films), against a bar of 10% and 69% for predicting no change", "least_change_taken_as_resolved": "17%"}}}, "atoms_in_the_cell": {"Al": 15, "N": 19, "O": 42, "Si": 24}, "density_g_per_cm3": 2.911, "youngs_modulus_gpa": 126.68, "mean_coordination": 4.154, "mean_bond_length_angstrom": 1.738, "formation_energy_ev_per_atom": -2.341, "static_dielectric_constant": 7.226, "refractive_index": 1.745, "tauc_gap_ev": 5.328, "bulk_modulus_gpa": 100.45, "shear_modulus_gpa": 49.108, "electronic_dielectric_constant": 2.986, "hse06_gap_between_levels_at_gamma_ev": 4.054, "failures": [], "structure_from_the_learned_potential": {"cubic_cell_side_angstrom": 10.493, "positions_angstrom": {"Al": [[0.645, 1.122, 4.682], [0.278, 6.897, 6.781], [9.625, 6.595, 1.35], [9.05, 8.863, 8.554], [5.094, 0.313, 0.575], [1.773, 4.342, 7.094], [0.096, 2.852, 8.761], [2.152, 7.422, 2.737], [5.301, 2.851, 9.397], [6.477, 5.874, 2.244], [8.577, 10.441, 4.312], [9.953, 0.871, 7.143], [3.863, 7.801, 10.045], [3.388, 9.191, 5.023], [2.664, 1.77, 7.486]], "N": [[5.45, 7.17, 3.13], [10.445, 0.135, 3.093], [7.189, 2.92, 9.116], [1.321, 0.538, 6.401], [7.581, 5.131, 3.511], [5.238, 5.082, 4.947], [7.996, 4.266, 6.221], [4.345, 6.986, 8.313], [7.877, 2.98, 1.643], [5.488, 7.543, 0.456], [1.908, 8.784, 4.0], [1.832, 7.953, 6.861], [7.449, 9.605, 5.584], [2.47, 10.488, 8.643], [9.931, 4.933, 1.99], [9.134, 1.085, 0.62], [0.884, 2.478, 1.556], [4.989, 9.872, 2.115], [9.766, 3.661, 10.072]], "O": [[2.935, 6.139, 3.626], [4.545, 4.439, 9.571], [3.241, 3.58, 2.297], [3.328, 3.141, 6.377], [7.867, 8.393, 9.648], [7.342, 6.839, 5.533], [6.989, 1.705, 6.656], [2.193, 7.355, 9.768], [6.724, 0.737, 0.472], [1.667, 2.393, 4.17], [9.413, 8.622, 4.393], [0.45, 3.684, 6.224], [4.662, 2.169, 0.455], [10.148, 6.808, 10.188], [6.748, 6.035, 9.197], [0.313, 7.713, 2.316], [3.65, 9.658, 6.836], [4.454, 9.689, 9.82], [9.514, 0.96, 5.413], [4.366, 1.583, 8.291], [7.608, 0.501, 3.041], [0.869, 5.703, 8.079], [1.79, 3.082, 8.343], [3.285, 7.909, 1.485], [1.467, 4.955, 0.176], [5.249, 2.03, 2.942], [2.963, 0.985, 2.463], [0.26, 9.163, 8.785], [5.892, 10.071, 7.826], [9.301, 2.499, 7.581], [4.3, 0.093, 4.623], [1.066, 10.378, 0.64], [3.06, 5.495, 6.533], [10.149, 5.911, 5.475], [4.13, 7.551, 5.483], [5.54, 4.527, 1.656], [9.273, 7.912, 6.992], [8.543, 10.403, 7.802], [0.19, 1.107, 8.88], [5.485, 4.53, 7.37], [9.478, 3.445, 4.11], [7.809, 6.676, 1.166]], "Si": [[0.078, 0.928, 1.49], [7.747, 1.195, 1.627], [0.317, 3.991, 0.89], [1.957, 9.632, 7.227], [1.039, 10.377, 9.543], [4.361, 4.381, 6.212], [3.362, 7.128, 6.96], [6.99, 7.239, 10.287], [7.728, 2.979, 7.425], [8.383, 2.76, 10.452], [4.753, 3.173, 1.847], [7.044, 5.258, 5.101], [7.104, 0.088, 6.918], [5.272, 5.572, 8.688], [2.19, 2.414, 2.663], [8.269, 8.139, 5.623], [4.416, 6.408, 4.191], [0.334, 8.978, 3.454], [1.081, 6.23, 9.709], [9.655, 4.332, 5.487], [4.427, 0.6, 3.125], [4.342, 10.367, 8.301], [8.679, 4.057, 2.789], [4.893, 8.208, 1.913]]}}, "structure_relaxed_by_dft": {"cubic_cell_side_angstrom": 10.478, "positions_angstrom": {"Al": [[0.634, 1.144, 4.692], [0.274, 6.868, 6.761], [9.615, 6.595, 1.343], [9.057, 8.848, 8.543], [5.08, 0.302, 0.571], [1.789, 4.325, 7.076], [0.094, 2.883, 8.718], [2.146, 7.396, 2.735], [5.284, 2.85, 9.377], [6.474, 5.867, 2.235], [8.572, 10.425, 4.31], [9.931, 0.874, 7.147], [3.866, 7.79, 10.028], [3.377, 9.189, 5.032], [2.662, 1.761, 7.49]], "N": [[5.449, 7.153, 3.128], [10.43, 0.148, 3.102], [7.167, 2.917, 9.108], [1.313, 0.534, 6.395], [7.577, 5.125, 3.505], [5.232, 5.069, 4.945], [7.98, 4.252, 6.205], [4.366, 6.983, 8.291], [7.881, 2.967, 1.642], [5.491, 7.539, 0.454], [1.911, 8.757, 3.996], [1.818, 7.93, 6.842], [7.433, 9.59, 5.577], [2.473, 0.025, 8.631], [9.921, 4.932, 1.984], [9.123, 1.07, 0.618], [0.889, 2.479, 1.546], [4.968, 9.858, 2.123], [9.747, 3.667, 10.049]], "O": [[2.928, 6.109, 3.621], [4.531, 4.441, 9.568], [3.244, 3.589, 2.293], [3.316, 3.127, 6.36], [7.868, 8.381, 9.632], [7.328, 6.832, 5.527], [6.959, 1.701, 6.65], [2.198, 7.359, 9.724], [6.712, 0.72, 0.474], [1.654, 2.414, 4.169], [9.404, 8.622, 4.392], [0.441, 3.666, 6.235], [4.651, 2.159, 0.451], [10.14, 6.824, 10.162], [6.751, 6.018, 9.183], [0.306, 7.711, 2.305], [3.628, 9.609, 6.849], [4.431, 9.665, 9.806], [9.491, 0.962, 5.418], [4.367, 1.584, 8.279], [7.6, 0.472, 3.031], [0.868, 5.686, 8.063], [1.801, 3.086, 8.342], [3.284, 7.874, 1.481], [1.471, 4.96, 0.176], [5.248, 2.031, 2.938], [2.954, 0.997, 2.472], [0.292, 9.189, 8.72], [5.882, 10.046, 7.823], [9.266, 2.495, 7.575], [4.283, 0.115, 4.641], [1.066, 10.358, 0.647], [3.067, 5.484, 6.535], [10.13, 5.892, 5.454], [4.117, 7.541, 5.467], [5.556, 4.515, 1.636], [9.265, 7.896, 6.985], [8.53, 10.384, 7.799], [0.193, 1.136, 8.874], [5.478, 4.496, 7.371], [9.465, 3.424, 4.1], [7.803, 6.665, 1.167]], "Si": [[0.078, 0.93, 1.494], [7.737, 1.184, 1.625], [0.316, 3.99, 0.884], [1.909, 9.606, 7.247], [1.052, 10.399, 9.537], [4.357, 4.363, 6.2], [3.36, 7.128, 6.952], [6.988, 7.226, 10.271], [7.697, 2.98, 7.418], [8.373, 2.757, 10.425], [4.75, 3.169, 1.836], [7.035, 5.251, 5.092], [7.09, 0.085, 6.91], [5.268, 5.565, 8.675], [2.183, 2.43, 2.662], [8.257, 8.13, 5.617], [4.41, 6.391, 4.184], [0.344, 8.975, 3.448], [1.087, 6.229, 9.685], [9.636, 4.311, 5.478], [4.418, 0.604, 3.134], [4.33, 10.345, 8.286], [8.672, 4.052, 2.781], [4.889, 8.193, 1.914]]}}, "run_times": ["melt and quench on the learned potential PET-MAD-S 1.6 (with VASP's single points, to correct its pressure), 6 runs (97 to 100 atoms): 4,399 to 7,328 s each on 4 vCPUs (AMD EPYC).", "r²SCAN+rVV10 relaxation in VASP, 6 runs (97 to 100 atoms): 188 to 304 s each on 16 vCPUs (AMD EPYC, Intel Xeon).", "r²SCAN response to a field in VASP, 4 runs (100 atoms): 439 to 1,167 s each on 16 vCPUs (AMD EPYC, Intel Xeon).", "r²SCAN+rVV10 force constants in VASP, 4 runs (100 atoms): 307 to 360 s each on 16 vCPUs (AMD EPYC, Intel Xeon).", "r²SCAN+rVV10 elastic constants in VASP, 6 runs (97 to 100 atoms): 430 to 1,053 s each on 16 vCPUs (AMD EPYC, Intel Xeon).", "HSE06 levels in VASP, 4 runs (100 atoms): 121 to 145 s each on 16 vCPUs (AMD EPYC).", "r²SCAN optical spectrum in VASP, 4 runs (100 atoms): 274 to 569 s each on 16 vCPUs (AMD EPYC, Intel Xeon)."]}